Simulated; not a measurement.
{"formula": "Sc4V2Sn3C3", "space_group": "C2/c", "property": "relaxed structure and formation energy", "method": {"name": "r²SCAN", "program": "dft", "known_error": "On magnetic metals in our tests, it missed measured formation enthalpies by 0.08 eV per atom and volumes by 2% on average. Its competing phases and elements may have used any of our builds. Put on one zero, their energies agreed within 0.13 meV per atom in nine of ten, but about one magnetic run in fifty ended in another state."}, "notes": ["A learned potential took the relaxation's first steps, and DFT finished it. No distortion of lower symmetry was looked for, except any that an order of spins or orbitals brings, so the crystal may be unstable against one.", "The values with spin–orbit coupling rest on a further run, with no atom moved and the spins started along c. All the others leave it out.", "The hull is built from a list of measured and predicted phases of these elements, in the same method. Most of those were relaxed by a learned potential and then loosely by DFT, which in a few left the potential's cell as it was.", "In our tests the cohesive energies of 22 transition metals missed by 0.4 eV per atom on average, and a compound carries its elements' errors in proportion.", "The states at the Fermi level are averaged over about 0.1 eV.", "A label such as Sc1 counts that element's sites, in the structure's order.", "Our list of phases has no other structure of this formula, so none was compared.", "r²SCAN puts grey tin, the reference for Sn, about 0.1 eV per atom too far below white tin, the metal (against the real difference in Mehl et al., arXiv:2010.07168). So a metal's formation energy can be about 0.1 eV too high for each Sn atom, as our fit to measured intermetallics also finds, with a wide scatter. That changes its energy above the hull only where elemental Sn is a competing phase."], "caution": "Some of these results are doubtful; see the notes after them.", "structure": {"cell": {"a": 9.756, "b": 5.664, "c": 14.487, "beta": 102.87}, "sites": [["Sc", "8f", 0.1122, 0.0757, 0.0866], ["Sc", "8f", 0.2173, 0.087, 0.4134], ["V", "8f", 0.0644, 0.4125, 0.9296], ["Sn", "4e", 0, 0.887, 0.25], ["Sn", "8f", 0.1546, 0.428, 0.2486], ["C", "4c", 0.25, 0.25, 0], ["C", "8f", 0.0757, 0.2724, 0.5]], "relaxed_in": "r²SCAN", "before_relaxation": {"source": "a calculated one from the Open Quantum Materials Database", "space_group": "C2/c", "cell": {"a": 9.763, "b": 5.662, "c": 14.562, "beta": 102.94}, "sites": [["Sc", "8f", 0.1124, 0.0758, 0.0862], ["Sc", "8f", 0.2175, 0.0865, 0.4138], ["V", "8f", 0.0634, 0.4133, 0.93], ["Sn", "4e", 0, 0.8913, 0.25], ["Sn", "8f", 0.1557, 0.4264, 0.2486], ["C", "4c", 0.25, 0.25, 0], ["C", "8f", 0.0761, 0.2714, 0.5]]}}, "values": {"formation_energy_eV_per_atom": -0.655, "energy_above_hull_meV_per_atom": 54, "cohesive_energy_eV_per_atom": 5.49, "band_gap_eV": 0.0, "states_at_fermi_level_per_eV_per_atom": 0.41, "unenhanced_sommerfeld_coefficient_mJ_per_K2_per_mol_of_atoms": 0.97, "density_g_per_cm3": 5.74, "volume_Å3_per_atom": 16.26, "magnetic_order": "ferromagnetic", "kind_of_order_is_decided_in_this_method": false, "net_moment_μB_per_formula_unit": 1.02, "formation_energy_with_spin_orbit_eV_per_atom": -0.655, "band_gap_with_spin_orbit_eV": 0.0, "states_at_fermi_level_with_spin_orbit_per_eV_per_atom": 0.41, "dimensions_of_bonding": 3, "is_polar": false, "nearest_neighbours_Å": {"V–C": 2.04, "Sc–C": 2.26, "Sn–Sn": 3.01}, "neighbours": {"Sc1 and Sc2": "3 C at 2.26 to 2.32 Å, 4 V at 2.92 to 3.35 Å, 3 Sn at 3.02 to 3.04 Å and 5 Sc at 3.06 to 3.34 Å", "V": "3 C (1 at 2.04, 1 at 2.05 and 1 at 2.08 Å), 1 V at 2.81 Å, 8 Sc at 2.92 to 3.35 Å and 3 Sn (1 at 3.05, 1 at 3.08 and 1 at 3.10 Å)", "Sn1": "6 Sn (2 at 3.01, 2 at 3.37 and 2 at 3.42 Å), 4 Sc at 3.02 Å and 2 V at 3.05 Å [anticuboctahedron]", "Sn2": "6 Sn at 3.01 to 3.42 Å, 4 Sc (3 at 3.03 and 1 at 3.04 Å) and 2 V at 3.08 and 3.10 Å", "C1": "2 V at 2.08 Å and 4 Sc (2 at 2.26 and 2 at 2.27 Å) [CV₂Sc₄ octahedron, angles 84 to 96°]", "C2": "2 V at 2.04 and 2.05 Å (87° apart) and 4 Sc (2 at 2.27, 1 at 2.31 and 1 at 2.32 Å) [CV₂Sc₄ octahedron, angles 82 to 102°]"}, "lowest_mixture_of_other_formulas": [{"formula": "Sc4Sn2C", "space_group": "I4/mmm", "share_of_atoms": 0.389, "formation_energy_eV_per_atom": -0.855, "structure_is_from": "Alexandria"}, {"formula": "V6C5", "space_group": "P3_112", "share_of_atoms": 0.306, "formation_energy_eV_per_atom": -0.662, "structure_is_from": "the Materials Project"}, {"formula": "Sc2SnC", "space_group": "P6_3/mmc", "share_of_atoms": 0.222, "formation_energy_eV_per_atom": -0.786, "structure_is_from": "OQMD"}, {"formula": "Sn", "share_of_atoms": 0.083}], "energy_above_that_mixture_meV_per_atom": 54}, "notes_on_the_results": {"notes": ["Through its 3 C, each Sc shares edges with 2 Sc and 1 V, and corners with 5 Sc (Sc–C–Sc 89 to 180°) and 4 V. Through its 3 C, V shares edges with 2 Sc and 1 V, and corners with 8 Sc and 1 V (V–C–V 180°). That count leaves out Sn.", "The formation energy is relative to hcp Sc (ferromagnetic in r²SCAN, unlike the real metal; the moments lower that metal by about 40 meV per Sc atom), bcc V, grey Sn and graphite.", "The magnetic order is undecided, since the lowest states are too close to rank with confidence. DFT often gives a metal weak moments that the real one lacks, so this one's may not be real."]}, "run_times": {"relaxation_and_ground_state": ["The learned potential PET-OMat, first guess at the structure, which DFT may not use (24 atoms): 9 s on 4 vCPUs (AMD EPYC).", "r²SCAN single point (24 atoms, 24 k-points, spin-polarised): 52 s on 4 vCPUs (Intel Xeon).", "r²SCAN single point, 11 runs: from 16 s (24 atoms, 120 k-points, light settings) to 2.6 min (48 atoms, 144 k-points, spin-polarised) on 16 vCPUs (Intel Xeon), summing to 13 min.", "r²SCAN relaxation, 4 runs: from 31 s (24 atoms, 96 k-points, 5 steps) to 94 s (24 atoms, 243 k-points, spin-polarised, 4 steps) on 16 vCPUs (Intel Xeon), summing to 3.5 min.", "r²SCAN single point, 6 runs (spin-polarised, light settings): from 2.1 min to 5.3 min (both of those: 48 atoms, 60 k-points) on 16 vCPUs, summing to 22 min.", "r²SCAN single point with band energies (24 atoms, 288 k-points, bands at 164 k-points, spin-polarised): 1.8 min on 16 vCPUs (Intel Xeon).", "r²SCAN single point with density of states (24 atoms, 50 k-points, 400-point k-mesh for the density of states, spin-polarised): 47 s on 16 vCPUs (Intel Xeon).", "r²SCAN+SOC single point with density of states (24 atoms, 50 k-points, 400-point k-mesh for the density of states): 3.8 min on 16 vCPUs (Intel Xeon).", "Together these used 12 vCPU-hours."]}}